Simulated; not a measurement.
{"formula": "Zn(OH)2", "space_group": "P2_12_12_1", "property": "refractive index and optical absorption", "method": {"name": "r²SCAN by independent particles, moved to HSE06's gap, without excitons, local fields, phonons or spin–orbit coupling", "program": "dft", "known_error": "In our tests on 54 crystals with direct gaps over 1.2 eV, it missed the refractive index measured below the gap by 3% on average, while Abbe numbers were about a quarter too high, and absorption near the edge was often only half the measured."}, "notes": ["The remaining notes are on the crystal's structure and ground state.", "The gap in r²SCAN is typically 20 to 30% too narrow, by our tests."], "caution": "The crystal's structure or ground state is in some doubt; see the notes after the results.", "values": {"refractive_index_at_long_wavelengths": 1.56, "electronic_permittivity": 2.45, "refractive_index_at_589_nm": 1.58, "birefringence_at_long_wavelengths": 0.002, "birefringence_at_589_nm": 0.002, "abbe_number": 48, "onset_of_direct_absorption_at_1_per_μm_eV": 4.94, "onset_above_band_gap_eV": 0.04, "onset_of_direct_absorption_at_10_per_μm_eV": 5.83, "direct_absorption_at_589_nm_per_μm": 0, "efficiency_of_an_ideal_solar_cell_0.5_μm_thick_by_direct_absorption_percent": 0.0}, "measured": ["Measured: refractive index 1.58 (wülfingite, at 589 nm, greatest principal value).", "Measured: refractive index 1.5777 (at 589 nm, middle principal value).", "Measured: refractive index 1.5796 (at 589 nm, greatest principal value)."], "structure": {"cell": {"a": 4.834, "b": 5.075, "c": 8.533}, "sites": [["Zn", "4a", 0.0717, 0.1471, 0.1238], ["O", "4a", 0.1155, 0.6176, 0.5789], ["O", "4a", 0.1759, 0.8175, 0.2238], ["H", "4a", 0.0325, 0.1391, 0.8427], ["H", "4a", 0.2487, 0.68, 0.1537]], "relaxed_in": "r²SCAN", "starting_structure": "a measured one, of the deuterated compound, from the Crystallography Open Database"}, "ground_state": {"method": "r²SCAN", "program": "dft", "energy_above_hull_meV_per_atom": 0, "magnetic_order": "none"}, "notes_on_the_results": {"notes": ["Every transition is moved up by 1.48 eV, which makes the least direct gap 4.91 eV, as in HSE06. That is also its band gap.", "The transition across r²SCAN's least direct gap, at Γ, is allowed: its Kane energy 2|p|²/m is 1.36 eV, as a mean over polarisations (0.00 along a, 4.1 along b and 0.00 along c). Another strong transition lies only 0.05 eV higher, and isn't counted.", "Some polarisation reaches 1 per μm at 4.91 eV, and at 5.37 eV all of them do, a spread of 0.46 eV. By axis, it is first reached at 4.96 eV along a, 4.91 eV along b and 5.37 eV along c.", "The onsets share the error of HSE06's gap. In our tests on crystals other than halides to which it gave 4 to 6 eV, HSE06 missed 14 measured band gaps by 0.4 eV on average, nearly always too narrow, and 28 edges of absorption by as much, either way.", "The remaining notes are on the crystal's structure and ground state.", "Only estimates put some other structures of this formula higher, so one may still be lower. They rest partly on a stored DFT result in the DFT code's r²SCAN+rVV10, shifted by a fit to the scale of the DFT code's r²SCAN, and partly on structures that a learned potential relaxed, and DFT didn't."]}, "run_times": {"this_property": ["HSE06 single point with band energies (20 atoms, 24 k-points, bands at 5 k-points): 24 s on 16 vCPUs (AMD EPYC).", "r²SCAN single point with independent-particle optics, 2 runs (20 atoms, 72 k-points): 18 s (1 k-point for the optics, 29 empty bands) and 2.2 min (51 empty bands) on 4 vCPUs (AMD EPYC).", "Together these used 16 vCPU-minutes."]}}